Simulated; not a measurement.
{"step": "CH3I* → CH3* + I*", "face": "CoSi₂(110)", "about": "Part of a network of reactions for the thermal atomic layer deposition of CoSi2 on itself. The slab was cut from the crystal at rev-vdW-DF2's lattice (a = 5.349 Å), and is 7.6 Å thick, with its lowest 60% of atoms held and Co and Si outermost. In rev-vdW-DF2 its surface energy is 16% above that of the lowest face that was tried, (111), at chemical potentials midway between those of the film's equilibria with its two neighbouring solids. In rev-vdW-DF2's tests of this slab with Cl, CO and an adatom, a finer k-mesh than the energies' moved an energy of adsorption by up to 0.03 eV (1.8%), a wider cell (where the site was the same) by 0.02 eV (1.3%), and more held layers by 0.03 eV (1.8%), where the percentages are of those energies' mean size.", "method": "Plane-wave PAW DFT in our DFT code. rev-vdW-DF2 made the structures and vibrations, from starts that learned potentials proposed, and r²SCAN+rVV10, optB88-vdW and RPBE are single points on those structures. optB88-vdW is close kin to rev-vdW-DF2, so their agreement shows little, and RPBE has no dispersion, so it binds large fragments too weakly. A star marks what is adsorbed. Each fragment is alone in its cell on a clean face, where a film that grows is crowded and rough. Energies are electronic, with no zero-point energy unless they say so. The slab is Co30Si60, with its lowest 54 atoms held, in a cell of 1.21 nm² by 25 Å, with a dipole correction. Its k-mesh is 2×2 shifted for structures and 3×3 shifted for energies, which are extrapolated from a Gaussian smearing of 0.2 eV. Each energy had a search for lower electronic states. rev-vdW-DF2's also tested for a magnet, and the other methods have spin only where it found one. Wavenumbers are with the slab held still, so by the reduced mass the stretch of a bond to one of its atoms is too low, by up to about half where that atom is much the lighter. Reactants and products are each at their lowest found, and apart, from runs that aren't among those timed here. Free molecules and solids were relaxed in rev-vdW-DF2 too, in cells and meshes of their own, and each method has one cutoff for them and the slab. Atoms count as bonded within 1.22 times the sum of their covalent radii plus 0.1 Å, and hollows of different stacking aren't told apart.", "search": "The learned potential PET-MAD began 18 scans and 40 guesses with the bonds half made, and refined the lowest, which it also tried at 24 other places. Another learned potential climbed from 32 copies of the lowest tops. DFT tried 4 of the lowest paths, and a lower one may exist. Moves between sites and conformers are taken to be faster than the step. One calculator jumped between all these structures, which is the likely cause of any warning on its trajectory's energy.", "known_errors": ["Against 15 barriers of small molecules on Ru, Rh, Ir and NiAl, derived from measurements (three are those of functionals that match molecular beams, one of them RPBE), the mean absolute error was 0.41 eV (46% of the mean size) in rev-vdW-DF2, 0.50 (55%) in r²SCAN+rVV10, 0.35 (39%) in optB88-vdW and 0.16 (18%) in RPBE. On average rev-vdW-DF2 put the 7 from the gas 0.56 eV (77%) too low, the 5 splittings on the surface 0.29 eV (31%) too low and the 3 recombinations 0.28 eV (22%) too high. In rev-vdW-DF2, 29 differences between them of over 0.2 eV (0.87 on average) were 58% off, and 86% had the right sign. So rev-vdW-DF2 missed our pass mark (0.2 eV and 25%, with differences under 50% off and 85% right in sign). RPBE met it. Trends between faces are barely tested. No measured case had a halogen, a precursor or a large ligand, or was on Mo or a silicide.", "A random 162 steps were searched again on PET-MAD alone, about three times as hard and from another seed. In rev-vdW-DF2 its top was over 0.1 eV lower (about 14% of a typical barrier) in 24, and that much higher in 11. Only 10 of the lower ones were converged saddles that lead to the products, and those were at most 0.5 eV lower.", "As a test of the program alone, VASP made r²SCAN+rVV10 single points on the same structures for 1099 steps of smaller fragments without spin. Its barriers differed from our DFT code's by a mean 0.004 eV (0.6% of their mean size), and by at most 0.03."], "outcome": "The top is a saddle that was converged on DFT's forces, with a negative curvature along its mode. DFT relaxations from its two sides gave the structures before and after it. Those could stop at 0.05 eV/Å, so either may be a shelf and no true minimum.", "top_above_the_reactants_eV": {"rev-vdW-DF2": 0.86, "r²SCAN+rVV10": 0.81, "optB88-vdW": 0.9, "RPBE": 1.1, "range": "0.29 eV, 32% of their mean size (0.09 eV without RPBE)"}, "top_above_the_free_molecule_eV": {"rev-vdW-DF2": 0.04, "r²SCAN+rVV10": -0.08, "optB88-vdW": 0.03, "RPBE": 0.87, "range": "0.95 eV, 373% of their mean size (0.12 eV without RPBE)", "signs": "differ"}, "reaction_energy_eV": {"rev-vdW-DF2": -1.18, "r²SCAN+rVV10": -1.43, "optB88-vdW": -1.14, "RPBE": -0.96, "range": "0.47 eV, 40% of their mean size (0.29 eV without RPBE)", "signs": "agree"}, "rates": {"about": "By transition-state theory, at kT/h over the highest in free energy of the top and the two sides, with no tunnelling, diffusion or count of equivalent paths. Where two fragments meet, a constant is per site, and is to be multiplied by both coverages. The adsorbate's atoms vibrate harmonically on a rigid slab, with imaginary modes and those under 50 cm⁻¹ raised to that, which understates the entropy of what is loosely bound.", "°C": [200, 300, 400], "forward": {"rev-vdW-DF2_zero_point_change_to_the_top_eV": -0.05, "rev-vdW-DF2_prefactor_over_the_top_at_300_°C_per_s": "1.9e+12", "log10_rate_constant_per_s": {"rev-vdW-DF2": [3.7, 5.2, 6.3], "r²SCAN+rVV10": [4.1, 5.6, 6.6], "optB88-vdW": [3.2, 4.8, 6.0], "RPBE": [1.0, 3.0, 4.4], "range": [3.1, 2.6, 2.2], "range_without_RPBE": [0.9, 0.8, 0.6]}}, "backward": {"rev-vdW-DF2_zero_point_change_to_the_top_eV": -0.03, "rev-vdW-DF2_prefactor_over_the_top_at_300_°C_per_s": "9.8e+12", "log10_rate_constant_per_s": {"rev-vdW-DF2": [-8.4, -4.6, -1.9], "r²SCAN+rVV10": [-10.6, -6.4, -3.5], "optB88-vdW": [-8.4, -4.6, -2.0], "RPBE": [-8.7, -4.8, -2.1], "range": [2.2, 1.8, 1.6], "range_without_RPBE": [2.2, 1.8, 1.6]}}, "from_the_gas": {"about": "Of an ideal gas that is trapped at every collision, and then either leaves or takes this step, on 15 sites a nm².", "collisions_per_site_and_s_at_10_Pa": [6800.0, 6200.0, 5700.0], "log10_chance_per_collision": {"rev-vdW-DF2": [-3.5, -3.3, -3.1], "r²SCAN+rVV10": [-2.3, -2.3, -2.2], "optB88-vdW": [-3.4, -3.2, -3.0], "RPBE": [-12.3, -10.6, -9.3], "range": [10.0, 8.3, 7.1], "range_without_RPBE": [1.2, 1.0, 0.9]}}}, "in_rev-vdW-DF2": {"apart": {"CH3I*": "I to 1 Co", "CH3*": "C to 1 Si", "I*": "I to 1 Co and 1 Si"}, "along_the_path": {"before": {"eV_against_the_top_on_the_structures_mesh": -0.86, "parting_C1–I5_Å": 2.17, "bonded": "I to 1 Co"}, "top": {"eV_against_the_top_on_the_structures_mesh": 0.0, "parting_C1–I5_Å": 2.67, "bonded": "I to 1 Co"}, "after": {"eV_against_the_top_on_the_structures_mesh": -1.85, "parting_C1–I5_Å": 3.73, "bonded": "C to 1 Co and 1 Si; H to 1 Co; I to 1 Co and 1 Si"}}, "at_the_top": {"bonds_to_the_slab_Å": {"I5–Co(s)": [2.63]}, "own_bonds_Å": {"C1–H2": 1.09, "C1–H3": 1.08, "C1–H4": 1.09}, "bader_charge_e": -0.13, "bader_charges_e": {"C1": -0.18, "H2": 0.07, "H3": 0.06, "H4": 0.08, "I5": -0.16}, "work_function_eV": {"clean": 5.09, "with_it": 4.89}, "d_band_centre_of_the_bonded_atoms_when_clean_eV": -1.17, "largest_move_of_a_slab_atom_Å": 0.23, "wavenumbers_cm-1": "386i 30 54 90 94 186 235 643 736 837 1321 1346 3010 3172 3260", "structure_Å": "C1 0.00 0.00 2.06; H2 -0.50 0.95 2.24; H3 -0.19 -0.56 1.15; H4 0.83 -0.30 2.70; I5 -2.17 -1.42 2.68; Co(s) -2.72 -1.58 0.11"}}, "notes": ["No barrier was sought between the gas and its adsorbed state."], "run_times": ["a search for a fragment's poses with the learned potential PET-MAD (95 atoms): 299 s on 16 vCPUs (Intel Xeon).", "a search for a step's saddles with the learned potential PET-MAD (95 atoms): 1,811 s on 16 vCPUs (AMD EPYC).", "rev-vdW-DF2 search for a saddle and its ends in our DFT code, with the learned potential PET-MAD choosing the steps, 2 runs (95 atoms): 803 to 2,140 s each on 16 vCPUs (Intel Xeon).", "rev-vdW-DF2 relaxation of a slab in our DFT code (90 atoms): 25 s on 16 vCPUs (AMD EPYC).", "rev-vdW-DF2 single point on a slab in our DFT code, with a search for lower electronic states, 3 runs (90 to 95 atoms): 59 to 470 s each on 16 vCPUs (AMD EPYC, Intel Xeon).", "r²SCAN+rVV10 single point on a slab in our DFT code, with a search for lower electronic states, 2 runs (90 to 95 atoms): 126 to 132 s each on 16 vCPUs (AMD EPYC).", "optB88-vdW single point on a slab in our DFT code, with a search for lower electronic states, 2 runs (90 to 95 atoms): 59 to 154 s each on 16 vCPUs (AMD EPYC, Intel Xeon).", "RPBE single point on a slab in our DFT code, with a search for lower electronic states, 2 runs (90 to 95 atoms): 38 to 54 s each on 16 vCPUs (AMD EPYC, Intel Xeon).", "searches for saddles and their ends with a learned potential, and not DFT (95 atoms): 32 s on one shared H100.", "rev-vdW-DF2 force constants of an adsorbate by finite differences in our DFT code (95 atoms): 574 s on 16 vCPUs (AMD EPYC)."]}